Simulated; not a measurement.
{"material": "amorphous Si₈₈B₁₂ oxide", "nominal_atomic_percent": {"B": 4.08, "O": 65.99, "Si": 29.93}, "how_its_cells_were_made": "The learned potential PET-MAD-S 1.6 cooled 6 melts of about 100 atoms (starting temperature 4300 to 4500 K) at 120 K/ps, with its pressure corrected to DFT's, to 45% of their starting temperature, and then to 300 K in a few ps. VASP, in r²SCAN+rVV10 without spin, then relaxed each glass's atoms and volume at 0 K. Springs kept the hot anions from pairing. So fast a quench leaves more disorder than a real glass has, and the composition may really crystallise or unmix.", "caution": "Some of these results are doubtful; see the notes after them.", "cell": "Number 6 of 6. One cell's values scatter about the glass's.", "atoms_in_the_cell": {"B": 4, "O": 66, "Si": 30}, "structure": {"method": "A learned potential's quench, last relaxed in r²SCAN+rVV10 by our DFT code.", "cubic_cell_side_angstrom": 11.48, "positions_angstrom": {"B": [[7.95, 1.02, 6.7], [8.02, 8.81, 8.27], [4.75, 2.08, 7.92], [2.15, 6.63, 0.65]], "O": [[6.89, 6.56, 3.84], [7.47, 7.7, 8.77], [2.84, 3.41, 0.92], [2.34, 11.08, 1.34], [7.8, 11.43, 5.84], [1.89, 2.51, 5.73], [4.05, 2.8, 4.37], [11.39, 8.05, 3.69], [8.03, 5.09, 7.91], [0.15, 3.32, 1.24], [11.46, 0.83, 1.96], [2.13, 1.3, 3.36], [8.7, 4.3, 4.86], [10.61, 9.9, 5.46], [5.02, 10.77, 1.22], [10.2, 10.74, 8.04], [7.72, 11.28, 1.2], [5.25, 3.44, 11.24], [7.9, 8.26, 11.34], [6.92, 1.42, 10.93], [8.81, 8.75, 7.15], [3.83, 1.2, 11.37], [7.83, 9.98, 8.94], [7.37, 9.05, 4.74], [2.71, 4.58, 7.22], [5.59, 2.59, 8.85], [5.42, 4.64, 2.82], [4.11, 10.85, 7.99], [3.3, 6.12, 9.37], [6.64, 2.71, 4.09], [9.13, 7.73, 2.21], [1.1, 3.63, 10.4], [4.52, 8.39, 8.89], [7.01, 6.95, 6.32], [0.79, 5.56, 8.72], [4.95, 2.2, 2.04], [0.75, 3.0, 7.98], [8.06, 2.29, 6.25], [5.44, 10.37, 5.81], [6.37, 4.37, 6.1], [6.83, 6.53, 1.34], [9.33, 1.88, 0.8], [8.54, 5.98, 10.34], [6.79, 9.04, 2.08], [10.37, 5.58, 3.2], [8.06, 4.57, 2.4], [10.02, 2.89, 3.1], [5.32, 1.33, 6.91], [3.38, 2.24, 7.96], [2.21, 7.09, 7.14], [11.37, 8.42, 7.48], [2.11, 9.37, 8.38], [3.35, 0.38, 5.49], [1.58, 9.08, 5.63], [8.16, 0.91, 8.04], [5.84, 6.66, 10.4], [7.66, 3.63, 10.04], [9.18, 0.18, 10.39], [10.13, 4.11, 9.28], [3.51, 10.25, 10.52], [0.91, 10.44, 3.49], [5.4, 5.91, 7.98], [6.44, 11.17, 3.5], [1.38, 5.57, 0.71], [9.21, 7.25, 4.82], [2.82, 7.64, 0.61]], "Si": [[4.77, 6.81, 9.19], [8.63, 4.7, 9.36], [1.39, 3.95, 0.45], [2.88, 1.73, 4.72], [6.8, 10.53, 4.95], [4.2, 2.58, 0.65], [8.88, 11.21, 8.87], [2.27, 5.84, 8.13], [10.05, 7.17, 3.45], [1.47, 8.52, 7.16], [6.71, 5.59, 7.11], [0.25, 4.07, 9.09], [9.34, 4.33, 3.37], [6.46, 10.61, 1.97], [7.4, 7.14, 10.29], [3.67, 11.14, 0.39], [2.19, 3.05, 7.22], [7.43, 3.4, 5.33], [4.5, 11.44, 6.55], [0.39, 9.36, 4.55], [7.71, 7.91, 1.43], [3.57, 9.7, 9.0], [5.26, 3.1, 3.35], [8.3, 0.84, 0.1], [6.76, 5.54, 2.6], [1.36, 0.15, 2.51], [7.62, 7.48, 4.95], [10.25, 9.49, 7.0], [6.35, 2.77, 10.24], [10.61, 2.19, 1.76]]}}, "density": {"method": "The volume that VASP's r²SCAN+rVV10 gave after the learned potential's quench.", "known_error": "It was 4% from the measured density (root mean square) in 45 oxide glasses and dense films.", "g_per_cm3": 2.13}, "thermal_conductivity": {"method": "Calculated by the harmonic theory of Allen and Feldman, in r²SCAN+rVV10 without spin, by our plane-wave PAW DFT code. That relaxed the cell's atoms again at its volume, to 0.003 eV/Å, and found its force constants by perturbation theory, at 500 eV and Γ. They were interpolated to 4×4×4 wavevectors, with the long-ranged forces of the Born charges. A mode's diffusivity sums its couplings to the others by the heat flux, and we gave that sum's delta function a Gaussian's standard deviation of 1.5 meV, which is four spacings of the lower half of the modes. The modes have Bose–Einstein statistics, and the structure is frozen at every temperature. Anharmonicity, the long free paths of sound waves, any electrons' heat and a film's interfaces are left out.", "known_error": "It usually reads low, and it failed its check on films. For about 55 bulk oxide glasses at room temperature, it gave a median 0.8 of the measured value, and 0.65 to 1.1 for eight in ten. About a quarter of those were measured as diffusivities, which we multiplied by our own heat capacities. For 19 oxide and nitride films the median was 0.8 too, but that range was 0.5 to 1.6, and it predicted the changes between one laboratory's films no better than assuming none. In–Zn and In–Ga–Zn oxides read 0.45 to 0.75, and no oxide of Hf or Zr could be checked. Other temperatures are nearly unchecked, and the cold values can be much lower still, as Si₃N₄'s was at 100 K.", "at_300_k_w_per_m_k": 0.929, "along_x_y_and_z_at_300_k_w_per_m_k": [0.899, 0.898, 0.99], "by_temperature_w_per_m_k": {"100 K": 0.462, "150 K": 0.644, "200 K": 0.771, "250 K": 0.861, "300 K": 0.929, "400 K": 1.02, "500 K": 1.08, "600 K": 1.12}}, "dielectric_response": {"method": "Perturbation theory in r²SCAN+rVV10 by our DFT code, on a shifted 2×2×2 mesh, with the ions' part from the harmonic modes at Γ. One soft mode can dominate that part in a cell.", "known_error": "These weren't themselves checked against measurements. In 356 oxide cells both constants were a median 2% above those of a method in VASP, whose static constant erred by about 25% against measured oxides. That one was 1.6 to 1.8 times too high for five of nine films with much La or Zr, and only 0.4 to 0.6 of the four highest measured constants, those of Nb₂O₅, SrTa₂O₆, LaLuO₃ and a bismuth borate.", "electronic_dielectric_constant": 2.11, "static_dielectric_constant": 3.72, "mean_born_charges_e": {"B": 2.04, "O": -1.59, "Si": 3.23}}, "notes_on_the_results": {"caution": ["In this cell, as last relaxed in r²SCAN+rVV10 by our DFT code, boron has only two neighbours within 2 Å at 1 of 4 sites. The learned potential's fast quench often leaves such atoms, which a real glass needn't have. In r²SCAN+rVV10, cells with them typically have a harmonic mode at 1,800 to 2,100 cm⁻¹, which cells without them lack."]}, "run_times": ["r²SCAN+rVV10 relaxation, perturbation theory with a field and Allen–Feldman sums in our DFT code (100 atoms): 444 s on 16 vCPUs (AMD EPYC)."]}